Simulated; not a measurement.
{"formula": "ScVRh4Ga2", "space_group": "P4/mmm", "property": "magnetocrystalline anisotropy and orbital moments", "method": {"name": "r²SCAN with spin–orbit coupling, in the projected form, by second variation, summed by tetrahedra", "program": "dft", "known_error": "On 20 ferromagnetic metals in our tests, given their measured structures and orders, it had the measured easy direction for 16 and the anisotropy constant within a factor of two for 10, but another order can reverse its sign. r²SCAN has no unique form for spins that can tilt. On 60 random magnets with small cells, in the DFT code but with smearing, older PAW data and coarser k-meshes, the spin–orbit part in its multicollinear form, which we trust less, differed from the projected form's by a median of 21%, and had the other sign for 6. In the projected form, second variation came within 10% of self-consistent runs for 56 of the 58 of those that had both."}, "notes": ["The anisotropy is for 0 K, and includes the dipolar energy. We haven't tested the orbital moments against measurements.", "The remaining notes are on the crystal's structure and ground state.", "r²SCAN can give a metal moments that are too large, or that the real one lacks, and can choose the wrong order."], "caution": "The crystal's structure or ground state is in some doubt; see the notes after the results.", "structure": {"cell": {"a": 4.314, "c": 6.12}, "sites": [["Sc", "1a", 0, 0, 0], ["V", "1d", 0.5, 0.5, 0.5], ["Rh", "4i", 0, 0.5, 0.2582], ["Ga", "1b", 0, 0, 0.5], ["Ga", "1c", 0.5, 0.5, 0]], "relaxed_in": "r²SCAN", "starting_structure": "a calculated one from the Open Quantum Materials Database"}, "values": {"anisotropy_constant_MJ_per_m3": -0.5, "anisotropy_energy_meV_per_magnetic_atom": -0.35, "easy_plane_at_right_angles_to": "c", "direction_is_clear_of_the_k_point_error": true, "field_that_turns_it_out_of_the_plane_T": 6.2, "spin_magnetisation_T": 0.2, "orbital_moments_μB": {"spins along c": {"V": -0.013, "Rh": -0.002}, "spins along a": {"V": -0.021, "Rh": -0.004}}}, "ground_state": {"method": "r²SCAN", "program": "dft", "energy_above_hull_meV_per_atom": 20, "magnetic_order": "ferromagnetic", "kind_of_order_is_decided_in_this_method": false}, "notes_on_the_results": {"notes": ["Spin–orbit coupling is added to the collinear state by second variation. In r²SCAN the spin moments within atomic spheres are V 1.57, Rh 0.07 μB.", "The spins lie in the plane at right angles to c. Along c they cost 0.354 meV per magnetic atom more, so K = −0.50 MJ/m³, to within about 0.13 from the k-points and how they are summed.", "In meV per magnetic atom, the energy along a less that along c is made of −0.158 from spin–orbit coupling in second variation with smearing, −0.191 from removing the smearing and −0.005 from the dipolar fields between the atoms (without a sample's shape). Half the change in each element's spin–orbit energy is Sc −0.002, V −0.065, Rh −0.091, Ga +0.005. That splits what two elements cause together equally between them, and would add up to the first part if second order were exact. The shares leave out what removing the smearing adds, so they are at best a rough guide to which element causes the anisotropy.", "Orbital moments are means over a site's atoms, projected on orthogonalised (Löwdin) atomic orbitals, in second variation, and positive where parallel to the atom's spin.", "As a magnet it has no easy axis, and so no magnetic hardness.", "The dipolar part is summed over the spin density of the run without spin–orbit coupling. It leaves out each atom's field on itself, taking an atom to be all the points that lie nearest to it.", "In its projected form, r²SCAN sees the spin density only along the direction that is being tested, so a tilt of the spins away from that direction has no exchange field.", "The finest k-mesh has 11,664 points. The directions' energies are summed on it by tetrahedra, which have no smearing but converge more slowly with the k-mesh. The density, the spin and orbital moments and the elements' shares have a Gaussian smearing of 0.1 eV. The PAW data and the cutoff, of 495 eV, are the defaults of the DFT code.", "The remaining notes are on the crystal's structure and ground state.", "Started from a learned potential's guess instead, DFT relaxes the crystal into another form, with space group P4/mmm and 14.26 Å³ per atom, which is 6 meV per atom lower, and which the energy above the hull doesn't count."]}, "run_times": {"this_property": ["r²SCAN single point (8 atoms, 432 k-points, spin-polarised): 21 s on 4 vCPUs (Intel Xeon).", "NumPy and SciPy, dipolar sum over the spin density: 4 s on 4 vCPUs (Intel Xeon).", "r²SCAN single point with force-theorem magnetic anisotropy, continued from the converged state, 2 runs (8 atoms, 432 k-points, spin-polarised): 3.1 min (3,456-point k-mesh for the non-self-consistent bands) and 6.2 min (11,664-point k-mesh for the non-self-consistent bands) on 4 vCPUs (Intel Xeon).", "Together these used 39 vCPU-minutes."]}}